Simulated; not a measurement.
{"material": "rutile TiO₂, as a (110) film at +2% biaxial strain", "wanted": "its permittivity, soft modes and gap, as a capacitor's dielectric", "series": ["rutile TiO₂, as a (110) film under biaxial strain: the strain changes", "rutile TiO₂, as a (hkl) film at +2% biaxial strain: the film's plane changes"], "method": "Plane-wave PAW DFT in VASP 6.6.1 (a patched build, r10), at 0 K and without spin, in a neutral periodic cell, Ti₈O₁₆. It has a cutoff of 600 eV, mostly the GW potentials, a correction for Pulay stress, and 16 k-points, moved a quarter of a step off Γ. The learned potential PET-MAD searched for distortions from 33 shaken starts, and PBEsol relaxed its lowest 3 minima and went on from the lowest. As that was polar, PBEsol also relaxed three starts with rutile's vibration at (½, ½, ¼) in place of the polar shift, of which none ended clearly lower. Each functional relaxed the atoms and the lattice itself, and went on downhill wherever a vibration at Γ was unstable, alone or with a strain, whose stiffness was taken from the learned potential. So only distortions with this cell's period were tried. The film is a bulk cell with no surfaces, which can stretch and shear out of its plane. Its strain is counted from the stress-free cell's lattice in the same functional, made tetragonal at its own volume, and is positive in tension. Force constants are by central differences: along all 69 directions in PBEsol, and along the soft and polar ones (20 in r²SCAN+rVV10 and 18 in the LDA) in the others, with PBEsol's between the rest. Optical permittivities and Born charges are by perturbation theory, which VASP doesn't have for meta-GGAs. So each permittivity that is labelled r²SCAN+rVV10 has that functional's structure and forces, but PBEsol's optical part and Born charges on that structure. For fields of 1 MV/cm, the atoms are relaxed at fixed strain under the field's forces on their zero-field Born charges, with the symmetry that the field leaves. Gaps are on a finer mesh through Γ. A hybrid's is for the r²SCAN+rVV10 structure, as PBEsol's gap there plus the hybrid's change from it on a coarse mesh. The dielectric-dependent hybrid is PBE0 with its share of exact exchange set to 1 over PBEsol's mean optical permittivity there.", "definitions": "Permittivities are relative and at fixed strain, for one domain with classical ions at 0 K, and have no part from moving walls, hopping defects or carriers. a, b and c are the conventional axes of the ideal rutile structure, as this cell deforms them. Where it shears them, values along a, b and c are along the three perpendicular directions that lie nearest to them. A mean is a third of the trace. A numerical range is for every force constant being 0.1 eV/Å² stiffer or softer, and a permittivity is given as over a value where a direction that carries a dipole is too flat to resolve. The permittivity between two fields is the change in electric displacement over the change in field, each applied to the relaxed cell. An axis's soft mode is the lowest transverse vibration that gives at least a tenth of the ions' permittivity along it, or else the one that gives most. Where several give about a tenth, a slight change in the forces can change which that is. Even with no strain, a film's plane can split equal vibrations, and so their share. A negative frequency is an imaginary one. A polar distortion is one that allows a polarisation which the ions on their ideal sites wouldn't, and may be only a dopant's off-centring. Shifts are from the nearest ideal sites, less the anions' mean shift. Their polarisation has no part from the electrons, and includes that of the atoms that move around a dopant or vacancy, which isn't ferroelectricity. Space groups hold within 0.012 Å, and coordinations are Hoppe's effective ones. A cell's framework is the bonds of the cations on Ti's sites, up to 1.3 times each one's mean length. The cell counts as its phase while it keeps most of the ideal framework's bonds, gains few others, and keeps roughly its shape, so it may be tilted, distorted, or rebuilt around a dopant.", "known_errors": ["Against measurements, where the first method is judged by marks that were set beforehand. In these checks alone, a cell with any polar distortion counts as having a 1/ε of 0, since none of the measured crystals is ferroelectric.", "1/ε of rutile, anatase, SnO₂ and GeO₂ at room temperature, in r²SCAN+rVV10, PBEsol and the LDA: 7 values are off by a mean 27%, 31% and 21%, or with signs −23%, −31% and −19% (mark 20%). That misses.", "1/ε of rutile, titanates and BaZrO₃ under 50 K, in r²SCAN+rVV10, PBEsol and the LDA: 6 values are off by a mean 32%, 49% and 31%, or with signs −27%, −49% and −2.7% (mark 20%). That misses.", "1/ε between undoped oxides or their axes, in r²SCAN+rVV10, PBEsol and the LDA: 20 changes are off by 23%, 24% and 26% of their mean size (mark 50%); the sign is right in 20, 20 and 20 of 20 (mark 80%). That passes. Scored again afterwards, with each polar cell's own permittivity: 20 changes are off by 24%, 26% and 26% of their mean size; the sign is right in 20, 19 and 20 of 20.", "Anatase's soft mode under strain, with no measurement on strained rutile, in r²SCAN+rVV10, PBEsol and the LDA: 3 changes are off by 113%, 121% and 62% of their mean size (mark 50%); the sign is right in 3, 3 and 3 of 3 (mark 100%). That misses.", "SrTiO₃'s permittivity between ±1 MV/cm at room temperature, from a fit that is probably extrapolated, and which of two directions in rutile a field lowers more, in r²SCAN+rVV10, PBEsol and the LDA: 1 value is off by 39%, 54% and 17%, or with signs 39%, 54% and 17% (mark 30%); the sign is right in 1, 1 and 1 of 1 (mark 100%). That misses.", "Undoped oxides' soft modes at room temperature, in r²SCAN+rVV10, PBEsol and the LDA: 11 values are off by a mean 17%, 27% and 15%, or with signs −14%, −27% and −9% (mark 15%). That misses.", "Lattice constants from rutile to RuO₂, IrO₂ and SnO₂, in r²SCAN+rVV10, PBEsol and the LDA: 6 changes are off by 10%, 17% and 16% of their mean size (mark 20%); the sign is right in 6, 6 and 6 of 6 (mark 100%). That passes.", "Undoped oxides' lattice constants at room temperature, in r²SCAN+rVV10, PBEsol and the LDA: 12 values are off by a mean 0.2%, 0.3% and 1.2%, or with signs −0.2%, −0.3% and −1.2% (mark 0.5%). That passes.", "Undoped oxides' optical permittivity, which for the first method is PBEsol's on its structure, in r²SCAN+rVV10, PBEsol and the LDA: 7 values are off by a mean 15%, 16% and 15%, or with signs 15%, 16% and 15% (mark 10%). That misses.", "Undoped oxides' gaps, mostly optical ones, in HSE06, the dielectric-dependent hybrid, r²SCAN+rVV10, PBEsol and the LDA: 18 values are off by a mean 8%, 6%, 29%, 42% and 40%, or with signs −2.6%, 3.0%, −29%, −42% and −40% (mark 10%); 11 changes are off by 38%, 20%, 38%, 48% and 43% of their mean size (mark 50%); the sign is right in 10, 11, 10, 9 and 10 of 11 (mark 80%). That passes.", "Undoped rutile TiO₂ is much too soft here. Its permittivity in r²SCAN+rVV10 is about 270 along a and 440 along c, against a measured 90 and 167 at room temperature, and 115 and 251 at 4 K (Samara and Peercy). So it probably turns polar too readily with strain or dopants. In PBEsol even the stress-free crystal distorts, by its vibration at (½, ½, ¼), which the real one doesn't.", "A ferroelectric cell's permittivity is that of one frozen domain. So a dopant or strain that makes it more polar can lower it here, and yet raise it at room temperature, by bringing the Curie point nearer. No such permittivity has a check against measurements.", "A finer k-mesh moved a soft mode's force constant by up to 0.1 eV/Å² in rutile, anatase and SrTiO₃, which is about 3% of a permittivity of 100, and 30% of one of 1,000. Equivalent axes can differ by as much. Four cases were repeated whole on finer meshes, which moved their gaps by under 1%.", "In the first 63 repeats in Quantum ESPRESSO, with other potentials, PBEsol's 1/ε differed by a median 3%. Soft crystals differed more: KTaO₃'s permittivity was about 330 here and 2,500 there, and BaO's 109 and 75.", "The learned potential slightly favours polar forms. Of the first 135 cells that were searched again from another seed, two ended lower, by 1 and 4 meV per formula unit. "], "doubts": ["Some of these results are doubtful; see the notes after them."], "static_permittivity_normal_to_the_film": {"r²SCAN+rVV10": 137, "PBEsol": 147}, "mean_static_permittivity": {"r²SCAN+rVV10": 550, "PBEsol": 338}, "principal_static_permittivities": {"r²SCAN+rVV10": [137, 170, 1360], "PBEsol": [147, 173, 690]}, "optical_permittivity_along_a_b_c": {"PBEsol on the r²SCAN+rVV10 structure": [7.06, 7.06, 8.56], "PBEsol": [6.97, 6.97, 8.46]}, "normal to the film": {"static_permittivity's_numerical_range": {"r²SCAN+rVV10": [132, 142], "PBEsol": [141, 153]}, "permittivity_between_fields_of_±1_MV_per_cm": {"r²SCAN+rVV10": 129, "PBEsol": 138}, "polarisation_gained_in_each_field_uC_per_cm2": {"r²SCAN+rVV10": [11.31, 11.31], "PBEsol": [12.13, 12.13]}, "energy_stored_in_each_field_J_per_cm3": {"r²SCAN+rVV10": [5.46, 5.46], "PBEsol": [5.86, 5.86]}}, "soft_mode_along_a_b_c_per_cm": {"r²SCAN+rVV10": [90, 90, 17], "PBEsol": [80, 80, 56]}, "its_share_of_the_ions'_permittivity": {"r²SCAN+rVV10": [0.38, 0.38, 0.11], "PBEsol": [0.38, 0.38, 0.62]}, "the_cell's_lowest_and_highest_optical_vibration_per_cm": {"PBEsol": [28, 784]}, "gap_eV": {"r²SCAN+rVV10": 2.25, "PBEsol": 1.95, "HSE06": 3.45, "dielectric-dependent hybrid": 3.1}, "dielectric-dependent_hybrid's_share_of_exact_exchange": 0.132, "space_group": {"r²SCAN+rVV10": "Ima2, with a polar distortion", "PBEsol": "Ima2, with a polar distortion", "LDA": "Ima2, with a polar distortion"}, "a_b_c_A": {"r²SCAN+rVV10": [4.607, 4.607, 3.01], "PBEsol": [4.615, 4.615, 2.998]}, "angles_deg": {"r²SCAN+rVV10": [90.0, 90.0, 91.7], "PBEsol": [90.0, 90.0, 91.8]}, "volume_per_formula_unit_A3": {"r²SCAN+rVV10": 31.93, "PBEsol": 31.91}, "mean_polar_shift_of_Ti_along_a_b_c_A": {"r²SCAN+rVV10": [0.0, 0.0, 0.012], "PBEsol": [0.0, 0.0, 0.042]}, "polarisation_of_the_ions'_shifts_by_formal_charges_uC_per_cm2": {"r²SCAN+rVV10": 2.5, "PBEsol": 8.4}, "as_a_film": {"normal_along_a_b_c": [0.71, 0.71, 0.0], "mean_stress_in_the_plane_GPa": {"r²SCAN+rVV10": 8.4, "PBEsol": 7.5}, "energy_over_the_stress-free_cell_meV_per_formula_unit": {"r²SCAN+rVV10": 36.2, "PBEsol": 31.4}}, "what_explains_them_in_r²SCAN+rVV10": {"by_element": {"Ti": {"mean_bond_A": 1.959, "shortest_bond_A": 1.85, "coordination": 5.7, "largest_shift_A": 0.17, "mean_PBEsol_born_charge_along_a_b_c_e": [5.97, 5.97, 7.41]}, "O": {"largest_shift_A": 0.02, "mean_PBEsol_born_charge_along_a_b_c_e": [-2.98, -2.98, -3.71]}}, "framework's_bonds": {"ideal": 48, "lost": 0, "new": 0}, "valence_edge": {"over_the_mean_potential_at_the_oxygen_cores_eV": 122.76, "elements'_shares": {"O": 0.98}}, "conduction_edge": {"over_the_mean_potential_at_the_oxygen_cores_eV": 125.02, "elements'_shares": {"Ti": 0.96}}}, "changes": {"from": "rutile TiO₂, as a (110) film at 0% biaxial strain", "1000 over the static permittivity normal to the film": {"r²SCAN+rVV10": 3.6, "PBEsol": 3.4, "methods_agree_on_the_sign": "yes"}, "1000 over the mean static permittivity": {"r²SCAN+rVV10": -1.3, "PBEsol": 1.0, "methods_agree_on_the_sign": "no"}, "the permittivity between fields of ±1 MV/cm normal to the film": {"r²SCAN+rVV10": -64.0, "PBEsol": -87.0, "methods_agree_on_the_sign": "yes"}, "the gap, in eV": {"r²SCAN+rVV10": 0.04, "PBEsol": 0.08, "HSE06": 0.05, "dielectric-dependent hybrid": 0.1, "methods_agree_on_the_sign": "yes"}}, "r²SCAN+rVV10_structure": {"cell_A": [[4.538, 4.538, 0.0], [4.676, -4.676, 0.0], [-4.607, 0.069, -6.019]], "fractional_positions": {"Ti": "0.3754 0.8895 0.7508; 0.1255 0.5998 0.2509; 0.8754 0.3613 0.7508; 0.2486 0.2390 0.4971; 0.6255 0.1511 0.2509; 0.9978 0.9731 0.9957; 0.7486 0.7581 0.4971; 0.4978 0.5226 0.9957", "O": "0.3739 0.1793 0.7478; 0.3758 0.5709 0.7516; 0.0557 0.7501 0.5008; 0.4451 0.7501 0.5008; 0.1267 0.3212 0.2534; 0.1251 0.9320 0.2502; 0.1949 0.4974 0.0005; 0.8739 0.0685 0.7478; 0.8758 0.6807 0.7516; 0.5557 0.2507 0.5008; 0.9451 0.2507 0.5008; 0.6267 0.4322 0.2534; 0.3055 0.0030 0.0005; 0.6949 0.0030 0.0005; 0.6251 0.8181 0.2502; 0.8055 0.4974 0.0005"}}, "notes_on_the_results": {"doubts": ["The functionals differ more than twofold on the polarisation of its ions' shifts, so their static permittivities are for different states.", "In r²SCAN+rVV10, PBEsol and the LDA the cell is polar, so its permittivity may be a frozen ferroelectric's, and far from that at room temperature."]}, "run_times": ["a search with the learned potential PET-MAD, 2 runs (24 atoms): 63 to 131 s each on 16 vCPUs (AMD EPYC).", "PBEsol relaxation in VASP, 12 runs (24 atoms): 354 to 1,212 s each on 16 vCPUs (AMD EPYC, Intel Xeon).", "PBEsol forces on displaced atoms in VASP, 12 runs (24 atoms): 512 to 1,006 s each on 16 vCPUs (AMD EPYC, Intel Xeon).", "r²SCAN+rVV10 relaxation in VASP, 4 runs (24 atoms): 1,217 to 1,492 s each on 16 vCPUs (AMD EPYC, Intel Xeon).", "PBEsol permittivity and Born charges by perturbation theory in VASP, 3 runs (24 atoms): 1,173 to 1,522 s each on 16 vCPUs (AMD EPYC).", "r²SCAN+rVV10 forces on displaced atoms in VASP, 9 runs (24 atoms): 637 to 1,021 s each on 16 vCPUs (AMD EPYC, Intel Xeon).", "r²SCAN+rVV10 relaxation under constant forces in VASP, 3 runs (24 atoms): 1,200 to 1,830 s each on 16 vCPUs (AMD EPYC).", "r²SCAN+rVV10 levels on a fine mesh in VASP (24 atoms): 420 s on 16 vCPUs (AMD EPYC).", "PBEsol relaxation under constant forces in VASP (24 atoms): 450 s on 16 vCPUs (Intel Xeon).", "PBEsol levels on a fine mesh in VASP, 3 runs (24 atoms): 181 to 295 s each on 16 vCPUs (AMD EPYC, Intel Xeon).", "LDA relaxation in VASP, 2 runs (24 atoms): 605 to 877 s each on 16 vCPUs (AMD EPYC).", "LDA forces on displaced atoms in VASP, 4 runs (24 atoms): 286 to 764 s each on 16 vCPUs (AMD EPYC, Intel Xeon).", "LDA permittivity and Born charges by perturbation theory in VASP (24 atoms): 1,026 s on 16 vCPUs (AMD EPYC).", "LDA relaxation under constant forces in VASP (24 atoms): 784 s on 16 vCPUs (AMD EPYC).", "LDA levels on a fine mesh in VASP (24 atoms): 346 s on 16 vCPUs (AMD EPYC).", "HSE06 single point in VASP, 2 runs (24 atoms): 667 to 754 s each on 32 vCPUs (AMD EPYC).", "dielectric-dependent hybrid single point in VASP (24 atoms): 665 s on 32 vCPUs (AMD EPYC)."]}